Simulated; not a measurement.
{"formula": "PuICl", "space_group": "P3m1", "property": "magnetic ground state among collinear orders", "method": {"name": "r²SCAN+rVV10", "program": "dft", "known_error": "On compounds of Ce, Yb and the actinides in our tests, it told rightly whether a magnet has a net moment or is an antiferromagnet in 29 of 41, and gave moments to 30 of 43 that have no magnetic order."}, "notes": ["The moments are spins alone, and a site's is that within a sphere whose radius is about 0.4 of its atom's shortest bond.", "The values with spin–orbit coupling rest on a further run, with no atom moved and the spins started along c. All the others leave it out. A small change in an actinide's spin doesn't show that the coupling matters little.", "The polarisation is averaged over about 0.1 eV.", "A partly filled 5f shell has several states in r²SCAN, and a calculation can end in one that is up to 0.1 eV per atom above the lowest, with another gap and another ranking of the magnetic orders. In our tests, r²SCAN's volumes for metals with moments on plutonium ran from 6% too small to 10% too large. In our tests, r²SCAN put plutonium's dihalides, Pu₂Cl₅ and Pu₂Br₅ 50 to 150 meV per atom below mixtures of the metal and the trihalide. That is doubtful, since a study of the phase diagram of Pu and PuCl₃ found no lower chloride (Los Alamos report LADC-5728).", "The moments on plutonium are the spins alone, without the orbital moment, which opposes the spin and is usually as large or larger. The real moments on plutonium, and their order, may be quite different, and in many such metals they vanish. With five 5f electrons plutonium's real moment is about 1 μB at most, and with six it is zero, so a larger spin here doesn't mean a larger real moment.", "Without a U, r²SCAN+rVV10 can turn an insulating oxide or halide with moments into a metal.", "r²SCAN+rVV10 can give a metal moments that are too large, or that the real one lacks, and can choose the wrong order."], "caution": "Some of these results are doubtful; see the notes after them.", "structure": {"cell": {"a": 4.114, "c": 6.712}, "sites": [["Pu", "1a", 0, 0, 0], ["I", "1b", "1/3", "2/3", 0.3081], ["Cl", "1c", "2/3", "1/3", 0.7699]], "relaxed_in": "r²SCAN+rVV10", "starting_structure": "a calculated one from the Alexandria database"}, "values": {"magnetic_order": "ferromagnetic", "kind_of_order_is_decided_in_this_method": false, "net_moment_μB_per_formula_unit": 6.0, "magnetisation_T": 0.71, "site_moments_μB": {"Pu": 5.23, "I": -0.04}, "spin_polarisation_at_fermi_level_percent": 100, "whole_band_gap_of_the_insulating_spin_eV": 3.76, "with_spin_orbit": {"sizes_of_spin_moments_μB": {"Pu": 5.04}, "net_spin_moment_μB_per_formula_unit": 5.86}, "without_it_on_the_same_k_points": {"sizes_of_spin_moments_μB": {"Pu": 5.23}, "net_spin_moment_μB_per_formula_unit": 6.0}, "list_of_orders": [{"order": "parallel spins", "energy_meV_per_magnetic_atom": 0}, {"order": "spins opposed in none of the Pu–Pu pairs at 4.11 Å, all at 6.71 Å and none at 7.13 Å", "energy_meV_per_magnetic_atom": 1.2}, {"order": "spins opposed in 1/3 of the Pu–Pu pairs at 4.11 Å, none at 6.71 Å and 2/3 at 7.13 Å", "energy_meV_per_magnetic_atom": 79}, {"order": "spins opposed in 2/3 of the Pu–Pu pairs at 4.11 Å, none at 6.71 Å and 2/3 at 7.13 Å", "energy_meV_per_magnetic_atom": 113}]}, "ground_state": {"method": "r²SCAN+rVV10", "program": "dft", "energy_above_hull_meV_per_atom": 86}, "notes_on_the_results": {"notes": ["By their coarse meshes of k-points, the list's energies can be several meV off.", "The magnetic order is undecided, since the lowest states are too close to rank with confidence. One of them has opposed spins and no net moment, and the values are for another.", "This is the lowest state found from 11 collinear starts. The list's distances and energies, per Pu, are from rougher runs with fewer k-points, on the structure relaxed from parallel spins. With the two compared states relaxed and with the full k-points, the best other state lies 1.4 meV per Pu higher. The list leaves out further states, from +116 up.", "It is a half-metal, with its gap in the minority spin. DFT can miss strong correlation in the 5f bands of plutonium, so the real states at the Fermi level may be quite different."]}}